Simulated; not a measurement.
{"formula": "Fe4CoSi", "space_group": "P4/mmm", "property": "relaxed structure and formation energy", "method": {"name": "r²SCAN", "program": "dft", "known_error": "On magnetic metals in our tests, it missed measured formation enthalpies by 0.08 eV per atom and volumes by 2% on average. Its competing phases and elements may have used one too. Put on one zero, their energies agreed within 0.13 meV per atom in nine of ten, but about one magnetic run in fifty ended in another state."}, "notes": ["A learned potential took the relaxation's first steps, and DFT finished it. No distortion of lower symmetry was looked for, except any that an order of spins or orbitals brings, so the crystal may be unstable against one.", "The hull is built from a list of measured and predicted phases of these elements, in the same method. Most of those were relaxed by a learned potential and then loosely by DFT, which in a few left the potential's cell as it was.", "In our tests the cohesive energies of 22 transition metals missed by 0.4 eV per atom on average, and a compound carries its elements' errors in proportion.", "The states at the Fermi level are averaged over about 0.1 eV.", "A label such as Fe1 counts that element's sites, in the structure's order.", "The formation energy is relative to ferromagnetic bcc Fe, ferromagnetic fcc Co (lower in r²SCAN than its usual form) and diamond Si.", "Our list of phases has no other structure of this formula, so none was compared.", "r²SCAN puts the magnetic metals Cr, Fe and Co too low in energy beside many of their compounds, so one that has been made can seem unstable, most of all where that element is among its competing phases. In our tests, the formation energies of CoSb, Co₂P, Zr₂Co, HfCo₂, FeGe, FeSi and Cr₃Si lay about 0.1 to 0.2 eV per atom above measured ones, but those of Pt's alloys with Cr or Fe (CrPt₃, FePt, FePt₃ and Fe₃Pt) lay about as far below.", "r²SCAN can give a metal moments that are too large, or that the real one lacks, and can choose the wrong order."], "caution": "Some of these results are doubtful; see the notes after them.", "values": {"formation_energy_eV_per_atom": -0.161, "energy_above_hull_meV_per_atom": 69, "cohesive_energy_eV_per_atom": 4.84, "band_gap_eV": 0.0, "states_at_fermi_level_per_eV_per_atom": 0.52, "unenhanced_sommerfeld_coefficient_mJ_per_K2_per_mol_of_atoms": 1.23, "density_g_per_cm3": 7.7, "volume_Å3_per_atom": 11.15, "magnetic_order": "antiferromagnetic", "kind_of_order_is_decided_in_this_method": true, "net_moment_μB_per_formula_unit": 0.0, "dimensions_of_bonding": 3, "is_polar": false, "nearest_neighbours_Å": {"Fe–Si": 2.41, "Fe–Fe": 2.45, "Fe–Co": 2.46}, "neighbours": {"Fe1": "4 Si at 2.41 Å, 9 Fe (4 at 2.45, 1 at 2.66 and 4 at 2.85 Å) and 1 Co at 2.80 Å", "Fe2": "9 Fe (4 at 2.45, 1 at 2.81 and 4 at 2.85 Å), 4 Co at 2.46 Å and 1 Si at 2.72 Å", "Co": "10 Fe (8 at 2.46 and 2 at 2.80 Å) and 4 Co at 2.85 Å", "Si": "10 Fe (8 at 2.41 and 2 at 2.72 Å)"}, "shortest_distances_of_other_pairs_Å": {"Si–Si": 2.85}, "lowest_mixture_of_other_formulas": [{"formula": "Fe8Si", "space_group": "C2/m", "share_of_atoms": 0.549, "formation_energy_eV_per_atom": -0.115, "structure_is_from": "our own calculations"}, {"formula": "Fe3Co3Si2", "space_group": "R3m", "share_of_atoms": 0.423, "formation_energy_eV_per_atom": -0.383, "structure_is_from": "the Materials Project"}, {"formula": "Fe5Co2", "space_group": "R-3m", "share_of_atoms": 0.029, "formation_energy_eV_per_atom": -0.146, "structure_is_from": "Alexandria"}], "energy_above_that_mixture_meV_per_atom": 69}, "structure": {"cell": {"a": 2.846, "c": 8.261}, "sites": [["Fe", "2g", 0, 0, 0.3391], ["Fe", "2h", 0.5, 0.5, 0.1703], ["Co", "1a", 0, 0, 0], ["Si", "1d", 0.5, 0.5, 0.5]], "relaxed_in": "r²SCAN", "before_relaxation": {"source": "a calculated one from the Alexandria database", "space_group": "P4/mmm", "cell": {"a": 2.836, "c": 8.349}, "sites": [["Fe", "2g", 0, 0, 0.3393], ["Fe", "2h", 0.5, 0.5, 0.1704], ["Co", "1a", 0, 0, 0], ["Si", "1d", 0.5, 0.5, 0.5]]}}, "notes_on_the_results": {"notes": ["Against the structure on which the magnetic orders were first compared, the lowest one's relaxation strains the crystal by up to 2.4%."]}, "run_times": {"relaxation_and_ground_state": ["The learned potential PET-OMat, first guess at the structure, which DFT may not use (6 atoms): 10 s on 4 vCPUs (Intel Xeon).", "r²SCAN single point, 30 runs: from 3 s (6 atoms, 726 k-points, light settings) to 53 s (6 atoms, 1,296 k-points, spin-polarised) on 4 vCPUs, summing to 12 min.", "r²SCAN single point (12 atoms, 400 k-points, spin-polarised, light settings): 7 s on 16 vCPUs (AMD EPYC).", "r²SCAN relaxation, 4 runs (spin-polarised): from 18 s (6 atoms, 588 k-points, 7 steps) to 71 s (12 atoms, 324 k-points, 6 steps) on 4 vCPUs, summing to 2.7 min.", "r²SCAN relaxation (12 atoms, 320 k-points, spin-polarised, 4 steps): 4 s on one H100 GPU.", "r²SCAN single point, 13 runs (spin-polarised, light settings): from 31 s (6 atoms, 588 k-points) to 7.1 min (12 atoms, 392 k-points) on 4 vCPUs, summing to 45 min.", "r²SCAN single point with band energies (12 atoms, 676 k-points, bands at 175 k-points, spin-polarised): 41 s on 4 vCPUs (AMD EPYC 9R45).", "Together these used 4.1 vCPU-hours and 4 s of an H100."]}}